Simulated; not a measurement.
{"formula": "CaGa4O7", "space_group": "C2/c", "property": "vacancy", "of": {"defect": "Ca vacancy", "charge": 0}, "method": {"name": "r²SCAN supercell, relaxed in a fixed cell", "program": "dft", "known_error": "In 25 pure metals the vacancy's energy was 0.3 eV from the measured one on average and up to 1.1 eV off, and five vacancies other than O's in compounds with a gap were 0.2 to 1.1 eV too low; no alloy or metallic compound was checked, and of magnetic compounds only two oxides, whose O vacancies were 0.3 and 0.9 eV too high."}, "notes": ["It is in a supercell of 96 atoms that repeats every 10.7 Å.", "In the compound the chemical potential of Ca is at most its element's, and wherever it is lower, the vacancy costs less by as much.", "Only the neutral defect was calculated, though in a crystal with a gap a charged one may cost less.", "The remaining notes are on the crystal's structure and ground state.", "The gap in r²SCAN is typically 20 to 30% too narrow, by our tests."], "caution": "Some of these results are doubtful; see the notes after them.", "values": {"formation_energy_with_its_atom_put_in_its_element_eV": 11.59, "the_same_with_no_atom_moved_eV": 12.08, "element_as": "fcc Ca (space group Fm-3m)", "change_of_net_moment_muB": 2.0}, "structure": {"cell": {"a": 13.113, "b": 9.119, "c": 5.617, "beta": 104.78}, "sites": [["Ca", "4e", 0, 0.2066, 0.25], ["Ga", "8f", 0.121, 0.4365, 0.7447], ["Ga", "8f", 0.16, 0.0852, 0.8134], ["O", "4e", 0, 0.464, 0.25], ["O", "8f", 0.1136, 0.25, 0.6355], ["O", "8f", 0.1141, 0.0659, 0.0935], ["O", "8f", 0.1929, 0.4384, 0.0801]], "relaxed_in": "r²SCAN", "starting_structure": "a measured one from the Crystallography Open Database"}, "ground_state": {"method": "r²SCAN", "program": "dft", "energy_above_hull_meV_per_atom": 0, "magnetic_order": "none"}, "notes_on_the_results": {"notes": ["Relaxing moves the nearest atoms: 5 O by 0.14 Å outwards on average.", "The crystal's gap in r²SCAN is 3.33 eV, and the vacancy leaves 1.0 empty states in it, about 0.6 eV above the valence band, and 1.0 empty states about 0.1 eV above the valence band.", "Many real oxides, nitrides and halides trap a hole on one or two anions beside a cation's vacancy, and a functional without exact exchange tends to spread it. So such a vacancy's empty levels may lie much deeper in the gap, and nothing here shows that it is a shallow acceptor.", "A learned potential (PET-OMat) gave DFT its first guess, and found no other low minimum by pushing the atoms around this vacancy. From the undistorted crystal, DFT reached the same energy. Four further starting structures for DFT had a new bond between two of the vacancy's anions. Those gave no clearly lower form. Also relaxed: the same site from a starting structure with bonded anions, 0.74 eV higher (its largest move is O's 1.43 Å and its shortest new contact is O–O at 1.49 Å); the same site from a starting structure with bonded anions, 0.81 eV higher (its largest move is O's 1.51 Å and its shortest new contact is O–O at 1.49 Å)."]}, "run_times": {"this_property": ["The learned potential PET-OMat, relaxations of a supercell with a vacancy (95 atoms, 1 defect position): 65 s on 16 vCPUs (Intel Xeon).", "r²SCAN relaxation in a fixed cell, 11 runs (5 k-points): from 41 s (96 atoms, 5 steps) to 3.5 min (95 atoms, spin-polarised, 10 steps) on 16 vCPUs, summing to 19 min.", "r²SCAN single point, 20 runs: from 9 s (24 atoms, 72 k-points) to 2.5 min (95 atoms, 18 k-points, spin-polarised) on 16 vCPUs, summing to 21 min.", "r²SCAN single point (24 atoms, 20 k-points): 11 s on 4 vCPUs (AMD EPYC).", "Together these used 11 vCPU-hours.", "Its runs, timed or not, include those on the perfect crystal, but not any shared ones behind its element's energy."]}}